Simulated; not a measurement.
{"formula": "MgMnPt2", "space_group": "Cmmm", "property": "orbital make-up of the electronic states", "method": {"name": "r²SCAN, with Löwdin's projections of the states", "program": "our DFT code", "known_error": "In our tests on 61 crystals, our DFT code and VASP agreed within 0.05 eV on a centre and 1 point on a share nine times in ten, but another choice of orbitals often changes a share by 10 to 60% of itself, and typically moves a centre by 0.1 eV, or by 0.3 for an early metal's d and 0.7 for a metal's p."}, "notes": ["Our DFT code projects the states on free atoms' orbitals, made orthogonal by Löwdin's method, and our own script averages over energy, so counts and shares are approximate.", "A shell's centre is the mean energy of the middle 80% of its filled states, over all its element's atoms, and its marks are the means around their 10% and 90% points. Its count includes its share of the bonds, so a formally empty shell has one too.", "Energies are from the Fermi level, and states are counted down to −12 eV. A shell may have gaps between its marks, so its centre is a mean and needn't be a level. Weight in a distant band can pull a mark far out, and the centre too.", "Densities of states are of both spins, and are converged to about 5%, except beside narrow peaks and in dips. Those at the Fermi level are averaged over about 0.1 eV, so beside a steep edge they take in its tail.", "These states are calculated without spin–orbit coupling, which would split Pt 5d.", "The remaining notes are on the crystal's structure and ground state.", "r²SCAN can give a metal moments that are too large, or that the real one lacks, and can choose the wrong order."], "caution": "Some of these results are doubtful; see the notes after them.", "values": {"filled_shells": {"Mn 3d": {"electrons_per_atom": 5.5, "centre_eV": -2.98, "lower_mark_eV": -5.0, "upper_mark_eV": -1.2}, "Pt 5d": {"electrons_per_atom": 9.3, "centre_eV": -3.38, "lower_mark_eV": -5.2, "upper_mark_eV": -1.5}}, "states_at_the_fermi_level_per_eV_per_atom": 0.26, "mean_states_per_eV_per_atom_in_ranges_from_the_fermi_level": {"−1.5 to 0 eV": 0.54, "−0.3 to 0 eV": 0.29, "0 to 0.3 eV": 0.23, "0 to 1.5 eV": 0.32}, "shares_at_the_fermi_level_percent": {"Pt 5d": 28, "Mn 3d": 20, "the rest": 52}, "states_at_the_fermi_level_per_eV_per_atom_of_its_element": {"Mn 3d": 0.21, "Pt 5d": 0.14}}, "structure": {"cell": {"a": 5.848, "b": 7.092, "c": 2.914}, "sites": [["Mg", "2a", 0, 0, 0], ["Mn", "2b", 0.5, 0, 0], ["Pt", "4f", 0.25, 0.25, 0.5]], "relaxed_in": "r²SCAN", "starting_structure": "a calculated one from the Alexandria database"}, "ground_state": {"method": "r²SCAN", "program": "our DFT code", "energy_above_hull_meV_per_atom": 20, "magnetic_order": "antiferromagnetic"}, "notes_on_the_results": {"notes": ["Within 1.5 eV of the Fermi level the density of states, per eV and atom and averaged over about 0.1 eV, is highest (0.99) at −1.05 eV. Within 1.5 eV of the Fermi level it is lowest (0.22) at +0.60 eV.", "The rest of the states lies in shells that aren't named, such as most elements' outer s, or in no orbital, as between the atoms. At the Fermi level it is so large that the named shells are a poor description. Most metals' empty p shells aren't projected on, so their neighbours' counts and shares take in part of that weight."]}, "run_times": {"this_property": ["Our DFT code, r²SCAN single point with density of states (8 atoms, 384 k-points, 2,475-point k-mesh for the density of states, spin-polarised): 84 s on 16 vCPUs (Intel Xeon)."]}}